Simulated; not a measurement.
{"formula": "C10H12N2O3S", "space_group": "P-1", "property": "Bader charges", "method": {"name": "r²SCAN+rVV10, with Bader's analysis of the density", "program": "our DFT code", "known_error": "In our tests on over 100 crystals, our DFT code's and VASP's mean charges of an element differed by 0.01 e in the median, and by about 0.3 e at most, in perchlorates, where our DFT code's match a calculation with all the electrons."}, "notes": ["Sites are numbered by element in the order of the structure's list, and are given only where an element's atoms differ by 0.05 e or more.", "A Bader charge is not an oxidation state: in a salt it's usually smaller, and in an alloy it also counts how the atoms share the space.", "Our own script averages the atoms' charges, and gives any maximum of the density on a bond between two like atoms of a non-metal or metalloid to those atoms.", "The remaining notes are on the crystal's structure and ground state.", "In a crystal of molecules, the gap in r²SCAN+rVV10 was typically 35 to 45% narrower than by G₀W₀ in our tests."], "structure": {"cell": {"a": 6.971, "b": 7.388, "c": 10.933, "alpha": 87.84, "beta": 80.17, "gamma": 67.69}, "sites": [["C", "2i", 0.0213, 0.2221, 0.4163], ["C", "2i", 0.081, 0.2612, 0.5247], ["C", "2i", 0.1642, 0.1767, 0.3065], ["C", "2i", 0.2548, 0.4142, 0.8593], ["C", "2i", 0.3325, 0.5806, 0.8357], ["C", "2i", 0.2859, 0.2539, 0.5228], ["C", "2i", 0.3558, 0.3031, 0.6323], ["C", "2i", 0.3685, 0.1675, 0.3034], ["C", "2i", 0.3966, 0.2458, 0.9268], ["C", "2i", 0.4275, 0.2055, 0.4108], ["H", "2i", 0.1373, 0.7722, 0.5796], ["H", "2i", 0.099, 0.4741, 0.9162], ["H", "2i", 0.116, 0.1459, 0.2231], ["H", "2i", 0.2137, 0.6824, 0.3651], ["H", "2i", 0.2485, 0.6837, 0.7711], ["H", "2i", 0.3004, 0.6592, 0.924], ["H", "2i", 0.4096, 0.3031, 0.0142], ["H", "2i", 0.3317, 0.1326, 0.9474], ["H", "2i", 0.5001, 0.5283, 0.8003], ["H", "2i", 0.4148, 0.8016, 0.5894], ["H", "2i", 0.4814, 0.1298, 0.2181], ["H", "2i", 0.4463, 0.8192, 0.1284], ["O", "2i", 0.1181, 0.0473, 0.7751], ["O", "2i", 0.1398, 0.6344, 0.1372], ["O", "2i", 0.4723, 0.6843, 0.3736], ["N", "2i", 0.065, 0.6851, 0.3659], ["N", "2i", 0.2134, 0.345, 0.743], ["S", "2i", 0.0224, 0.2556, 0.7647]], "relaxed_in": "r²SCAN+rVV10", "starting_structure": "a measured one from the Crystallography Open Database"}, "values": {"mean_charges_e": {"C": 0.21, "H": 0.09, "O": -1.33, "N": -1.43, "S": 3.68}, "charges_of_unlike_sites_e": {"C1": 0.0, "C2": 0.39, "C3": -0.02, "C4": 0.33, "C5": -0.01, "C6": -0.01, "C7": 1.45, "C8": 0.0, "C9": -0.02, "C10": -0.01, "H1": 0.07, "H2": 0.05, "H3": 0.08, "H4": 0.54, "H5": 0.02, "H6": 0.04, "H7": 0.04, "H8": 0.01, "H9": 0.04, "H10": 0.08, "H11": 0.07, "H12": 0.03, "O1": -1.37, "O2": -1.37, "O3": -1.24, "N1": -1.5, "N2": -1.36}, "mean_basin_volumes_Å3": {"C": 9.4, "H": 6.0, "O": 17.8, "N": 12.3, "S": 4.4}}, "ground_state": {"method": "r²SCAN+rVV10", "program": "our DFT code", "energy_above_hull_meV_per_atom": 211, "magnetic_order": "none"}, "notes_on_the_results": {"notes": ["The basins leave out 3% of the cell, where the density is under 0.001 electrons per bohr³.", "The remaining notes are on the crystal's structure and ground state.", "Its volume ends 8% smaller than in the measured structure from which it began. The calculation leaves out thermal and zero-point expansion."]}, "run_times": {"this_property": ["Our DFT code, r²SCAN+rVV10 single point with Bader charges (56 atoms, 80 k-points): 43 s on 16 vCPUs (Intel Xeon)."]}}